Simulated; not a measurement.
{"formula": "K2WCl4F2", "space_group": "C2/m", "property": "magnetic ground state among collinear orders", "method": {"name": "r²SCAN+U+rVV10 (U = 3 eV on W)", "program": "dft", "known_error": "On oxides and halides with a U in our tests, it told rightly whether a magnet has a net moment or is an antiferromagnet in 158 of 184, missed measured ordered moments by 0.3 μB on average, and gave an order to 10 of 11 that really have none. Its competing phases and elements may have used any of our builds. Put on one zero, their energies agreed within 0.13 meV per atom in nine of ten, but about one magnetic run in fifty ended in another state."}, "notes": ["The moments are spins alone, and a site's is that within a sphere whose radius is about 0.4 of its atom's shortest bond. That holds only a third to three quarters of a 4d or 5d ion's spin.", "The values with spin–orbit coupling rest on a further run, with no atom moved and the spins started along c. All the others leave it out.", "The magnetic orders were compared without spin–orbit coupling, which is strong on W, and can change which is lowest."], "caution": "Some of these results are doubtful; see the notes after them.", "values": {"magnetic_order": "antiferromagnetic", "kind_of_order_is_decided_in_this_method": true, "net_moment_μB_per_formula_unit": 0.0, "site_moments_μB": {"W": [0.87, -0.87]}, "with_spin_orbit": {"sizes_of_spin_moments_μB": {"W": 0.85}}, "without_it_on_the_same_k_points": {"sizes_of_spin_moments_μB": {"W": 0.87}}, "list_of_orders": [{"order": "the ground state's order (spins opposed in all of the W–W pairs at 5.42 Å and half at 6.43 Å)", "energy_meV_per_magnetic_atom": -3.2}, {"order": "spins opposed in none of the W–W pairs at 5.42 Å and half at 6.43 Å", "energy_meV_per_magnetic_atom": -2.8}, {"order": "spins opposed in all of the W–W pairs at 5.42 Å and none at 6.43 Å", "energy_meV_per_magnetic_atom": -0.3}, {"order": "spins opposed in all of the W–W pairs at 5.42 Å and all at 6.43 Å", "energy_meV_per_magnetic_atom": -0.2}, {"order": "parallel spins", "energy_meV_per_magnetic_atom": 0}]}, "structure": {"cell": {"a": 10.83, "b": 6.92, "c": 5.423, "beta": 101.07}, "sites": [["K", "4i", 0.3334, 0, 0.6814], ["W", "2a", 0, 0, 0], ["Cl", "8j", 0.1005, 0.2491, 0.7981], ["F", "4i", 0.1432, 0, 0.2773]], "relaxed_in": "r²SCAN+U+rVV10 (U = 3 eV on W)", "starting_structure": "a calculated one from the Alexandria database"}, "ground_state": {"method": "r²SCAN+U+rVV10", "program": "dft", "energy_above_hull_meV_per_atom": 0}, "notes_on_the_results": {"notes": ["By their coarse meshes of k-points, the list's energies can be several meV off.", "Spins are opposed in all of the W–W pairs at 5.42 Å and in half at 6.43 Å. The spins form alternating (1 1 −1) layers, 4.1 Å apart.", "This is the lowest state found from seven collinear starts. The list's distances and energies, per W, are from rougher runs with fewer k-points, on the structure relaxed from parallel spins. With the full k-points, and relaxed only where that promised a gain, this state lies 3.1 meV per W below parallel spins. Relaxing this order promised next to no gain, so its structure is the one to which the parallel start relaxed. The list leaves out further states, from +0.1 up.", "The electrons with a U may settle in several states, and this is the lowest that a search found in this cell.", "The gap in r²SCAN+U+rVV10 may be too narrow, but a U on Mo or W can also open a gap in a crystal that is really a metal."]}}